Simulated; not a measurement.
{"material": "amorphous Al₀.₅Zr₀.₅O₁.₅N₀.₁₇ on 4H-SiC", "family": "amorphous insulators on GaN and silicon carbide", "design": {"channel": "4H-SiC", "host": "Zr", "guest": "Al", "share": 0.5, "nitrogen": 0.1}, "what": "one periodic stack of amorphous Al₀.₅Zr₀.₅O₁.₅N₀.₁₇ and 4H-SiC(0001), with two interfaces", "formula": "Al20Zr20C120H24N8O70Si120", "method": "Quenched from the melt with the learned potential PET-MAD, and partly relaxed in r²SCAN with the channel's inner planes held. The barriers use this stack's line-up, HSE06 edges for the channel, and dielectric-dependent PBE0 edges for the vibrating glass. The channel is two mirrored halves, whose backs are capped with hydrogen and face each other across a gap.", "check_against_measurements": {"summary": "Barriers for holes were compared with 18 photoemission values from three groups, mostly of simple oxides on GaN. A change of insulator within one group's values was 0.63 eV off, against 1.03 eV for predicting no change, but among the metal oxides alone it was hardly better than predicting no change. Barriers for electrons failed the same check (1.6 eV off, no better than no change), and oxynitrides, the interface's own dipole and the other properties are unchecked.", "properties": {"barrier for holes": {"bar": "missed, with an error in a change of 0.63 eV, where 0.5 was allowed and predicting no change gives 1.03", "least_change_taken_as_resolved": "0.65 eV"}}, "failed": {"barrier for electrons": "an error in a change of 1.63 eV, against a bar of 0.50 and 1.60 for predicting no change"}}, "known_limit": "Against 12 measured cases on GaN and SiC, ten of this method's conduction edges were within about 0.8 eV, as often high as low. MgO's was about 3 eV too low, and that of an oxide of Al and Ti 1.5 eV too high. So a change in the barrier for electrons between insulators was no better than predicting none.", "caveats": ["By our own rule, a cell is partly crystallised if its cations' strongest Bragg peak is over half a perfect crystal's. Glassy ones have 0.15 to 0.4 of it, and some lie between.", "The hybrid's gaps of these glasses can miss those of real films by about 2 eV either way. Silica's is 9.9 eV against a measured 8.9 (Afanas'ev and Stesmans, 2000), and MgO's barriers on GaN are 2.3 eV for holes and 0.1 for electrons, against a measured 1.2 and 2.8 (Supardan and colleagues, 2019)."], "against_photoemission": "This very pair wasn't compared. In the check's Al₂O₃ on 4H-SiC, the insulator's conduction edge over the channel's valence edge is 0.82 eV below one group's measured value, and the barrier for holes is 0.71 eV above one group's measured value. In the check's Al₂Hf₂O₇ on 4H-SiC, the insulator's conduction edge over the channel's valence edge is 0.24 eV below one group's measured value, and the barrier for holes is 1.01 eV above one group's measured value. Nitrogen moves the valence edge, and this design may miss by another amount.", "quench_ps": 13.8, "partly_crystallised": false, "strongest_bragg_peak_of_the_cations": 0.337, "barriers_ev": {"electrons": 0.411, "holes": 1.817}, "r2scan_gap_at_one_k_point_ev": 2.846, "largest_force_left_ev_angstrom": 0.106, "structure_from_learned_potential": {"lattice_angstrom": [[9.228, 5.328, 0.0], [-9.228, 5.328, 0.0], [0.0, 0.0, 44.348]], "sites_fractional": [["Si", 0.9973, 0.5021, 0.6185], ["Si", 0.1586, 0.8341, 0.6188], ["Si", 0.9927, 0.0001, 0.6172], ["Si", 0.1675, 0.3367, 0.6209], ["Si", 0.329, 0.6702, 0.6192], ["Si", 0.3289, 0.1684, 0.6179], ["Si", 0.4998, 0.5051, 0.618], ["Si", 0.6647, 0.8371, 0.6162], ["Si", 0.4957, 0.0008, 0.6179], ["Si", 0.663, 0.3361, 0.6189], ["Si", 0.8309, 0.6702, 0.6173], ["Si", 0.8294, 0.1669, 0.6178], ["C", 0.1629, 0.6691, 0.6044], ["C", 0.3287, 0.9997, 0.6046], ["C", 0.1615, 0.168, 0.6044], ["C", 0.3315, 0.5034, 0.605], ["C", 0.4963, 0.8348, 0.6036], ["C", 0.4971, 0.3359, 0.6039], ["C", 0.6659, 0.6704, 0.6031], ["C", 0.8302, 0.0029, 0.6027], ["C", 0.6633, 0.1686, 0.6044], ["C", 0.8313, 0.5025, 0.6043], ["C", 0.9961, 0.8356, 0.6034], ["C", 0.9985, 0.3351, 0.6051], ["Si", 0.166, 0.667, 0.5616], ["Si", 0.3324, 0.9996, 0.5615], ["Si", 0.1657, 0.1674, 0.5616], ["Si", 0.3327, 0.5003, 0.5619], ["Si", 0.499, 0.8333, 0.5611], ["Si", 0.4995, 0.3338, 0.5614], ["Si", 0.6665, 0.6671, 0.5608], ["Si", 0.8331, 0.0007, 0.5606], ["Si", 0.666, 0.1671, 0.5615], ["Si", 0.833, 0.5003, 0.5614], ["Si", 0.9995, 0.8336, 0.5609], ["Si", 0.0002, 0.3337, 0.5619], ["C", 0.1667, 0.5, 0.5471], ["C", 0.3333, 0.8333, 0.5471], ["C", 0.1667, 1.0, 0.5471], ["C", 0.3333, 0.3333, 0.5471], ["C", 0.5, 0.6667, 0.5471], ["C", 0.5, 0.1667, 0.5471], ["C", 0.6667, 0.5, 0.5471], ["C", 0.8333, 0.8333, 0.5471], ["C", 0.6667, 1.0, 0.5471], ["C", 0.8333, 0.3333, 0.5471], ["C", 0.0, 0.6667, 0.5471], ["C", 0.0, 0.1667, 0.5471], ["Si", 0.1667, 0.5, 0.5044], ["Si", 0.3333, 0.8333, 0.5044], ["Si", 0.1667, 1.0, 0.5044], ["Si", 0.3333, 0.3333, 0.5044], ["Si", 0.5, 0.6667, 0.5044], ["Si", 0.5, 0.1667, 0.5044], ["Si", 0.6667, 0.5, 0.5044], ["Si", 0.8333, 0.8333, 0.5044], ["Si", 0.6667, 1.0, 0.5044], ["Si", 0.8333, 0.3333, 0.5044], ["Si", 0.0, 0.6667, 0.5044], ["Si", 0.0, 0.1667, 0.5044], ["C", 0.1667, 0.6667, 0.4902], ["C", 0.3333, 0.0, 0.4902], ["C", 0.1667, 0.1667, 0.4902], ["C", 0.3333, 0.5, 0.4902], ["C", 0.5, 0.8333, 0.4902], ["C", 0.5, 0.3333, 0.4902], ["C", 0.6667, 0.6667, 0.4902], ["C", 0.8333, 0.0, 0.4902], ["C", 0.6667, 0.1667, 0.4902], ["C", 0.8333, 0.5, 0.4902], ["C", 0.0, 0.8333, 0.4902], ["C", 0.0, 0.3333, 0.4902], ["Si", 0.1667, 0.6667, 0.4476], ["Si", 0.3333, 0.0, 0.4476], ["Si", 0.1667, 0.1667, 0.4476], ["Si", 0.3333, 0.5, 0.4476], ["Si", 0.5, 0.8333, 0.4476], ["Si", 0.5, 0.3333, 0.4476], ["Si", 0.6667, 0.6667, 0.4476], ["Si", 0.8333, 0.0, 0.4476], ["Si", 0.6667, 0.1667, 0.4476], ["Si", 0.8333, 0.5, 0.4476], ["Si", 0.0, 0.8333, 0.4476], ["Si", 0.0, 0.3333, 0.4476], ["C", 1.0, 0.5, 0.4335], ["C", 0.1667, 0.8333, 0.4335], ["C", 0.0, 0.0, 0.4335], ["C", 0.1667, 0.3333, 0.4335], ["C", 0.3333, 0.6667, 0.4335], ["C", 0.3333, 0.1667, 0.4335], ["C", 0.5, 0.5, 0.4335], ["C", 0.6667, 0.8333, 0.4335], ["C", 0.5, 1.0, 0.4335], ["C", 0.6667, 0.3333, 0.4335], ["C", 0.8333, 0.6667, 0.4335], ["C", 0.8333, 0.1667, 0.4335], ["Si", 1.0, 0.5, 0.3908], ["Si", 0.1667, 0.8333, 0.3908], ["Si", 0.0, 0.0, 0.3908], ["Si", 0.1667, 0.3333, 0.3908], ["Si", 0.3333, 0.6667, 0.3908], ["Si", 0.3333, 0.1667, 0.3908], ["Si", 0.5, 0.5, 0.3908], ["Si", 0.6667, 0.8333, 0.3908], ["Si", 0.5, 1.0, 0.3908], ["Si", 0.6667, 0.3333, 0.3908], ["Si", 0.8333, 0.6667, 0.3908], ["Si", 0.8333, 0.1667, 0.3908], ["C", 0.1667, 0.6667, 0.3766], ["C", 0.3333, 0.0, 0.3766], ["C", 0.1667, 0.1667, 0.3766], ["C", 0.3333, 0.5, 0.3766], ["C", 0.5, 0.8333, 0.3766], ["C", 0.5, 0.3333, 0.3766], ["C", 0.6667, 0.6667, 0.3766], ["C", 0.8333, 0.0, 0.3766], ["C", 0.6667, 0.1667, 0.3766], ["C", 0.8333, 0.5, 0.3766], ["C", 0.0, 0.8333, 0.3766], ["C", 0.0, 0.3333, 0.3766], ["H", 0.1667, 0.6667, 0.3525], ["H", 0.3333, 0.0, 0.3525], ["H", 0.1667, 0.1667, 0.3525], ["H", 0.3333, 0.5, 0.3525], ["H", 0.5, 0.8333, 0.3525], ["H", 0.5, 0.3333, 0.3525], ["H", 0.6667, 0.6667, 0.3525], ["H", 0.8333, 0.0, 0.3525], ["H", 0.6667, 0.1667, 0.3525], ["H", 0.8333, 0.5, 0.3525], ["H", 0.0, 0.8333, 0.3525], ["H", 0.0, 0.3333, 0.3525], ["Si", 0.0065, 0.5038, 0.9999], ["Si", 0.1722, 0.8374, 0.9995], ["Si", 0.0019, 0.004, 0.9988], ["Si", 0.1701, 0.3372, 0.9999], ["Si", 0.3435, 0.6731, 0.9986], ["Si", 0.3399, 0.1733, 0.9981], ["Si", 0.503, 0.5032, 0.0015], ["Si", 0.6708, 0.8384, 0.9995], ["Si", 0.505, 0.0073, 0.9994], ["Si", 0.6708, 0.3377, 0.0023], ["Si", 0.8394, 0.6724, 0.0008], ["Si", 0.8368, 0.1732, 0.0004], ["C", 0.1733, 0.6704, 0.0131], ["C", 0.3372, 0.0055, 0.0133], ["C", 0.1707, 0.1699, 0.0127], ["C", 0.3357, 0.5028, 0.0144], ["C", 0.506, 0.8405, 0.0137], ["C", 0.5034, 0.3369, 0.0147], ["C", 0.6707, 0.6713, 0.0141], ["C", 0.836, 0.0044, 0.0137], ["C", 0.6702, 0.171, 0.0148], ["C", 0.8391, 0.5047, 0.0147], ["C", 0.0051, 0.8389, 0.0138], ["C", 0.0049, 0.3375, 0.0143], ["Si", 0.1681, 0.6672, 0.0562], ["Si", 0.3338, 0.0011, 0.0562], ["Si", 0.1675, 0.167, 0.0561], ["Si", 0.3332, 0.5004, 0.0568], ["Si", 0.501, 0.8347, 0.0564], ["Si", 0.5, 0.3335, 0.057], ["Si", 0.6673, 0.6676, 0.0568], ["Si", 0.8335, 0.0005, 0.0565], ["Si", 0.667, 0.1669, 0.0571], ["Si", 0.8345, 0.5009, 0.0571], ["Si", 0.0011, 0.8346, 0.0565], ["Si", 0.0011, 0.3342, 0.0568], ["C", 0.1667, 0.5, 0.0708], ["C", 0.3333, 0.8333, 0.0708], ["C", 0.1667, 1.0, 0.0708], ["C", 0.3333, 0.3333, 0.0708], ["C", 0.5, 0.6667, 0.0708], ["C", 0.5, 0.1667, 0.0708], ["C", 0.6667, 0.5, 0.0708], ["C", 0.8333, 0.8333, 0.0708], ["C", 0.6667, 1.0, 0.0708], ["C", 0.8333, 0.3333, 0.0708], ["C", 0.0, 0.6667, 0.0708], ["C", 0.0, 0.1667, 0.0708], ["Si", 0.1667, 0.5, 0.1136], ["Si", 0.3333, 0.8333, 0.1136], ["Si", 0.1667, 1.0, 0.1136], ["Si", 0.3333, 0.3333, 0.1136], ["Si", 0.5, 0.6667, 0.1136], ["Si", 0.5, 0.1667, 0.1136], ["Si", 0.6667, 0.5, 0.1136], ["Si", 0.8333, 0.8333, 0.1136], ["Si", 0.6667, 1.0, 0.1136], ["Si", 0.8333, 0.3333, 0.1136], ["Si", 0.0, 0.6667, 0.1136], ["Si", 0.0, 0.1667, 0.1136], ["C", 0.1667, 0.6667, 0.1278], ["C", 0.3333, 0.0, 0.1278], ["C", 0.1667, 0.1667, 0.1278], ["C", 0.3333, 0.5, 0.1278], ["C", 0.5, 0.8333, 0.1278], ["C", 0.5, 0.3333, 0.1278], ["C", 0.6667, 0.6667, 0.1278], ["C", 0.8333, 0.0, 0.1278], ["C", 0.6667, 0.1667, 0.1278], ["C", 0.8333, 0.5, 0.1278], ["C", 0.0, 0.8333, 0.1278], ["C", 0.0, 0.3333, 0.1278], ["Si", 0.1667, 0.6667, 0.1703], ["Si", 0.3333, 0.0, 0.1703], ["Si", 0.1667, 0.1667, 0.1703], ["Si", 0.3333, 0.5, 0.1703], ["Si", 0.5, 0.8333, 0.1703], ["Si", 0.5, 0.3333, 0.1703], ["Si", 0.6667, 0.6667, 0.1703], ["Si", 0.8333, 0.0, 0.1703], ["Si", 0.6667, 0.1667, 0.1703], ["Si", 0.8333, 0.5, 0.1703], ["Si", 0.0, 0.8333, 0.1703], ["Si", 0.0, 0.3333, 0.1703], ["C", 1.0, 0.5, 0.1844], ["C", 0.1667, 0.8333, 0.1844], ["C", 0.0, 0.0, 0.1844], ["C", 0.1667, 0.3333, 0.1844], ["C", 0.3333, 0.6667, 0.1844], ["C", 0.3333, 0.1667, 0.1844], ["C", 0.5, 0.5, 0.1844], ["C", 0.6667, 0.8333, 0.1844], ["C", 0.5, 1.0, 0.1844], ["C", 0.6667, 0.3333, 0.1844], ["C", 0.8333, 0.6667, 0.1844], ["C", 0.8333, 0.1667, 0.1844], ["Si", 1.0, 0.5, 0.2271], ["Si", 0.1667, 0.8333, 0.2271], ["Si", 0.0, 0.0, 0.2271], ["Si", 0.1667, 0.3333, 0.2271], ["Si", 0.3333, 0.6667, 0.2271], ["Si", 0.3333, 0.1667, 0.2271], ["Si", 0.5, 0.5, 0.2271], ["Si", 0.6667, 0.8333, 0.2271], ["Si", 0.5, 1.0, 0.2271], ["Si", 0.6667, 0.3333, 0.2271], ["Si", 0.8333, 0.6667, 0.2271], ["Si", 0.8333, 0.1667, 0.2271], ["C", 0.1667, 0.6667, 0.2413], ["C", 0.3333, 0.0, 0.2413], ["C", 0.1667, 0.1667, 0.2413], ["C", 0.3333, 0.5, 0.2413], ["C", 0.5, 0.8333, 0.2413], ["C", 0.5, 0.3333, 0.2413], ["C", 0.6667, 0.6667, 0.2413], ["C", 0.8333, 0.0, 0.2413], ["C", 0.6667, 0.1667, 0.2413], ["C", 0.8333, 0.5, 0.2413], ["C", 0.0, 0.8333, 0.2413], ["C", 0.0, 0.3333, 0.2413], ["H", 0.1667, 0.6667, 0.2654], ["H", 0.3333, 0.0, 0.2654], ["H", 0.1667, 0.1667, 0.2654], ["H", 0.3333, 0.5, 0.2654], ["H", 0.5, 0.8333, 0.2654], ["H", 0.5, 0.3333, 0.2654], ["H", 0.6667, 0.6667, 0.2654], ["H", 0.8333, 0.0, 0.2654], ["H", 0.6667, 0.1667, 0.2654], ["H", 0.8333, 0.5, 0.2654], ["H", 0.0, 0.8333, 0.2654], ["H", 0.0, 0.3333, 0.2654], ["O", 0.0979, 0.062, 0.847], ["Al", 0.9704, 0.8362, 0.6784], ["Zr", 0.9927, 0.3353, 0.6857], ["Al", 0.396, 0.6818, 0.8829], ["N", 0.0105, 0.8715, 0.7583], ["O", 0.3092, 0.9708, 0.7761], ["O", 0.0093, 0.6446, 0.8745], ["O", 0.3013, 0.1866, 0.7951], ["O", 0.9605, 0.5054, 0.8264], ["O", 0.3589, 0.3673, 0.8502], ["Zr", 0.2269, 0.2062, 0.689], ["Zr", 0.5406, 0.1802, 0.9321], ["Zr", 0.5431, 0.8475, 0.8143], ["O", 0.3613, 0.1974, 0.9613], ["O", 0.4777, 0.6995, 0.7038], ["O", 0.9852, 0.9996, 0.9622], ["O", 0.5843, 0.4093, 0.8062], ["O", 0.9703, 0.1419, 0.7003], ["O", 0.6671, 0.8539, 0.6534], ["Al", 0.1256, 0.8699, 0.7288], ["O", 0.68, 0.4733, 0.8639], ["O", 0.5008, 0.3406, 0.9112], ["O", 0.1569, 0.6668, 0.7874], ["O", 0.7579, 0.9541, 0.8236], ["O", 0.8466, 0.6655, 0.9637], ["Al", 0.2048, 0.2195, 0.8658], ["O", 0.2514, 0.8089, 0.7265], ["O", 0.5974, 0.2855, 0.7549], ["O", 0.6889, 0.6863, 0.761], ["O", 0.3738, 0.68, 0.9629], ["O", 0.8258, 0.1543, 0.6552], ["Al", 0.83, 0.6844, 0.7358], ["O", 0.4983, 0.9949, 0.6557], ["O", 0.4954, 0.507, 0.9644], ["O", 0.1194, 0.9879, 0.7021], ["Zr", 0.118, 0.9833, 0.7962], ["O", 0.9655, 0.3662, 0.8991], ["N", 0.4033, 0.5566, 0.9099], ["Al", 0.2566, 0.3014, 0.773], ["O", 0.798, 0.3006, 0.7106], ["O", 0.9921, 0.4976, 0.9627], ["O", 0.8681, 0.5528, 0.7581], ["O", 0.3819, 0.4046, 0.7028], ["O", 0.1636, 0.2406, 0.9023], ["O", 0.1808, 0.2068, 0.7391], ["Zr", 0.4352, 0.9921, 0.8689], ["Al", 0.328, 0.4936, 0.8265], ["Al", 0.8406, 0.5057, 0.9503], ["O", 0.6419, 0.9797, 0.7], ["O", 0.7931, 0.4748, 0.9128], ["Al", 0.5119, 0.8362, 0.6742], ["O", 0.4661, 0.8021, 0.7686], ["O", 0.0268, 0.7973, 0.8218], ["O", 0.2098, 0.8955, 0.866], ["O", 0.627, 0.1357, 0.894], ["O", 0.8865, 0.336, 0.7746], ["O", 0.8436, 0.1897, 0.9639], ["Al", 0.6681, 0.5141, 0.6723], ["O", 0.4519, 0.2066, 0.7069], ["Zr", 0.4883, 0.1676, 0.7915], ["N", 0.1772, 0.3437, 0.6598], ["Zr", 0.1946, 0.8393, 0.9189], ["Zr", 0.6305, 0.8227, 0.7348], ["O", 0.9637, 0.9771, 0.6545], ["Zr", 0.758, 0.023, 0.8697], ["O", 0.3547, 0.0404, 0.9102], ["N", 0.818, 0.8509, 0.7095], ["O", 0.3161, 0.7745, 0.8987], ["O", 0.4781, 0.1749, 0.8417], ["O", 0.5036, 0.6246, 0.8127], ["O", 0.6806, 0.348, 0.9647], ["Zr", 0.9689, 0.0336, 0.7404], ["Al", 0.815, 0.9921, 0.6791], ["O", 0.1261, 0.8205, 0.6556], ["Zr", 0.9876, 0.2531, 0.9308], ["Al", 0.9736, 0.5245, 0.7865], ["Zr", 0.341, 0.3653, 0.931], ["O", 0.3663, 0.8668, 0.8267], ["O", 0.6782, 0.5182, 0.7126], ["Al", 0.5705, 0.5452, 0.7855], ["O", 0.0035, 0.5029, 0.6562], ["N", 0.6612, 0.3453, 0.6574], ["Al", 0.334, 0.5285, 0.6854], ["O", 0.8421, 0.2165, 0.8444], ["O", 0.6163, 0.0737, 0.7993], ["Zr", 0.8465, 0.8698, 0.9288], ["N", 0.3329, 0.6852, 0.6583], ["O", 0.2111, 0.3966, 0.7985], ["N", 0.547, 0.8655, 0.865], ["O", 0.8261, 0.8706, 0.8772], ["Zr", 0.6005, 0.1766, 0.6866], ["O", 0.4378, 0.4262, 0.7598], ["O", 0.515, 0.0324, 0.9628], ["Zr", 0.8434, 0.1457, 0.7987], ["Al", 0.6536, 0.5107, 0.9017], ["Zr", 0.1576, 0.6713, 0.6869], ["Al", 0.5155, 0.6643, 0.9433], ["Zr", 0.8657, 0.4263, 0.8693], ["O", 0.2782, 0.5929, 0.8506], ["Al", 0.3012, 0.8032, 0.7652], ["O", 0.67, 0.8241, 0.9618], ["O", 0.7772, 0.0137, 0.758], ["O", 0.8514, 0.0575, 0.9129], ["Zr", 0.9935, 0.8519, 0.8643], ["O", 0.0144, 0.1042, 0.7877], ["O", 0.9841, 0.7144, 0.7069], ["Al", 0.7828, 0.3668, 0.7459], ["O", 0.0159, 0.8556, 0.911], ["O", 0.1781, 0.8357, 0.9628], ["N", 0.1559, 0.5039, 0.7066], ["O", 0.6778, 0.6694, 0.9188], ["Al", 0.5247, 0.3598, 0.843], ["O", 0.3176, 0.1633, 0.654], ["O", 0.167, 0.3344, 0.9618], ["Al", 0.5032, 0.3748, 0.7272], ["O", 0.5212, 0.5239, 0.6547], ["O", 0.8255, 0.6726, 0.6554], ["Zr", 0.1565, 0.7037, 0.8375]]}, "structure_after_r2scan": {"lattice_angstrom": [[9.228, 5.328, 0.0], [-9.228, 5.328, 0.0], [0.0, 0.0, 44.348]], "sites_fractional": [["Si", 0.9964, 0.498, 0.6184], ["Si", 0.1575, 0.8296, 0.6188], ["Si", 0.9921, 0.9954, 0.6172], ["Si", 0.167, 0.3322, 0.6206], ["Si", 0.3291, 0.6662, 0.6189], ["Si", 0.3276, 0.164, 0.6179], ["Si", 0.4988, 0.5011, 0.6179], ["Si", 0.6643, 0.8331, 0.616], ["Si", 0.4951, 0.9965, 0.6179], ["Si", 0.6618, 0.3316, 0.6189], ["Si", 0.8298, 0.6659, 0.6172], ["Si", 0.8288, 0.1624, 0.6177], ["C", 0.1624, 0.6653, 0.6044], ["C", 0.3282, 0.9961, 0.6047], ["C", 0.1607, 0.1638, 0.6044], ["C", 0.3309, 0.4997, 0.6047], ["C", 0.4961, 0.8315, 0.6035], ["C", 0.4958, 0.3321, 0.6039], ["C", 0.665, 0.6667, 0.6031], ["C", 0.8301, 0.9991, 0.6027], ["C", 0.6626, 0.1647, 0.6045], ["C", 0.8305, 0.4988, 0.6043], ["C", 0.9954, 0.8317, 0.6034], ["C", 0.9977, 0.3313, 0.6051], ["Si", 0.166, 0.6664, 0.5616], ["Si", 0.3323, 0.9989, 0.5616], ["Si", 0.1654, 0.1665, 0.5616], ["Si", 0.3327, 0.4996, 0.5618], ["Si", 0.4989, 0.8328, 0.5611], ["Si", 0.4991, 0.3331, 0.5615], ["Si", 0.6664, 0.6666, 0.5608], ["Si", 0.8331, 0.0001, 0.5607], ["Si", 0.6658, 0.1664, 0.5615], ["Si", 0.8329, 0.4997, 0.5615], ["Si", 0.9993, 0.8329, 0.561], ["Si", 1.0, 0.3329, 0.5619], ["C", 0.1667, 0.5, 0.5471], ["C", 0.3333, 0.8333, 0.5471], ["C", 0.1667, 1.0, 0.5471], ["C", 0.3333, 0.3333, 0.5471], ["C", 0.5, 0.6667, 0.5471], ["C", 0.5, 0.1667, 0.5471], ["C", 0.6667, 0.5, 0.5471], ["C", 0.8333, 0.8333, 0.5471], ["C", 0.6667, 1.0, 0.5471], ["C", 0.8333, 0.3333, 0.5471], ["C", 0.0, 0.6667, 0.5471], ["C", 0.0, 0.1667, 0.5471], ["Si", 0.1667, 0.5, 0.5044], ["Si", 0.3333, 0.8333, 0.5044], ["Si", 0.1667, 1.0, 0.5044], ["Si", 0.3333, 0.3333, 0.5044], ["Si", 0.5, 0.6667, 0.5044], ["Si", 0.5, 0.1667, 0.5044], ["Si", 0.6667, 0.5, 0.5044], ["Si", 0.8333, 0.8333, 0.5044], ["Si", 0.6667, 1.0, 0.5044], ["Si", 0.8333, 0.3333, 0.5044], ["Si", 0.0, 0.6667, 0.5044], ["Si", 0.0, 0.1667, 0.5044], ["C", 0.1667, 0.6667, 0.4902], ["C", 0.3333, 0.0, 0.4902], ["C", 0.1667, 0.1667, 0.4902], ["C", 0.3333, 0.5, 0.4902], ["C", 0.5, 0.8333, 0.4902], ["C", 0.5, 0.3333, 0.4902], ["C", 0.6667, 0.6667, 0.4902], ["C", 0.8333, 0.0, 0.4902], ["C", 0.6667, 0.1667, 0.4902], ["C", 0.8333, 0.5, 0.4902], ["C", 0.0, 0.8333, 0.4902], ["C", 0.0, 0.3333, 0.4902], ["Si", 0.1667, 0.6667, 0.4476], ["Si", 0.3333, 0.0, 0.4476], ["Si", 0.1667, 0.1667, 0.4476], ["Si", 0.3333, 0.5, 0.4476], ["Si", 0.5, 0.8333, 0.4476], ["Si", 0.5, 0.3333, 0.4476], ["Si", 0.6667, 0.6667, 0.4476], ["Si", 0.8333, 0.0, 0.4476], ["Si", 0.6667, 0.1667, 0.4476], ["Si", 0.8333, 0.5, 0.4476], ["Si", 0.0, 0.8333, 0.4476], ["Si", 0.0, 0.3333, 0.4476], ["C", 1.0, 0.5, 0.4335], ["C", 0.1667, 0.8333, 0.4335], ["C", 0.0, 0.0, 0.4335], ["C", 0.1667, 0.3333, 0.4335], ["C", 0.3333, 0.6667, 0.4335], ["C", 0.3333, 0.1667, 0.4335], ["C", 0.5, 0.5, 0.4335], ["C", 0.6667, 0.8333, 0.4335], ["C", 0.5, 1.0, 0.4335], ["C", 0.6667, 0.3333, 0.4335], ["C", 0.8333, 0.6667, 0.4335], ["C", 0.8333, 0.1667, 0.4335], ["Si", 1.0, 0.5, 0.3908], ["Si", 0.1667, 0.8333, 0.3908], ["Si", 0.0, 0.0, 0.3908], ["Si", 0.1667, 0.3333, 0.3908], ["Si", 0.3333, 0.6667, 0.3908], ["Si", 0.3333, 0.1667, 0.3908], ["Si", 0.5, 0.5, 0.3908], ["Si", 0.6667, 0.8333, 0.3908], ["Si", 0.5, 1.0, 0.3908], ["Si", 0.6667, 0.3333, 0.3908], ["Si", 0.8333, 0.6667, 0.3908], ["Si", 0.8333, 0.1667, 0.3908], ["C", 0.1667, 0.6667, 0.3766], ["C", 0.3333, 0.0, 0.3766], ["C", 0.1667, 0.1667, 0.3766], ["C", 0.3333, 0.5, 0.3766], ["C", 0.5, 0.8333, 0.3766], ["C", 0.5, 0.3333, 0.3766], ["C", 0.6667, 0.6667, 0.3766], ["C", 0.8333, 0.0, 0.3766], ["C", 0.6667, 0.1667, 0.3766], ["C", 0.8333, 0.5, 0.3766], ["C", 0.0, 0.8333, 0.3766], ["C", 0.0, 0.3333, 0.3766], ["H", 0.1667, 0.6667, 0.3525], ["H", 0.3333, 0.0, 0.3525], ["H", 0.1667, 0.1667, 0.3525], ["H", 0.3333, 0.5, 0.3525], ["H", 0.5, 0.8333, 0.3525], ["H", 0.5, 0.3333, 0.3525], ["H", 0.6667, 0.6667, 0.3525], ["H", 0.8333, 0.0, 0.3525], ["H", 0.6667, 0.1667, 0.3525], ["H", 0.8333, 0.5, 0.3525], ["H", 0.0, 0.8333, 0.3525], ["H", 0.0, 0.3333, 0.3525], ["Si", 0.0058, 0.5019, 0.0001], ["Si", 0.1714, 0.8346, 0.9999], ["Si", 0.0006, 0.0005, 0.9986], ["Si", 0.1689, 0.3336, 0.9997], ["Si", 0.3419, 0.6697, 0.9986], ["Si", 0.339, 0.1698, 0.9983], ["Si", 0.5012, 0.4993, 0.0016], ["Si", 0.6692, 0.8339, 0.9992], ["Si", 0.5039, 0.0037, 0.9996], ["Si", 0.6695, 0.3345, 0.0021], ["Si", 0.8377, 0.6688, 0.0007], ["Si", 0.8356, 0.1699, 0.0002], ["C", 0.1726, 0.668, 0.0133], ["C", 0.3366, 0.0027, 0.0135], ["C", 0.1694, 0.1666, 0.0127], ["C", 0.3342, 0.4998, 0.0143], ["C", 0.505, 0.8373, 0.0135], ["C", 0.5027, 0.3341, 0.0146], ["C", 0.6695, 0.6678, 0.0141], ["C", 0.8346, 0.0011, 0.0133], ["C", 0.6695, 0.1683, 0.0147], ["C", 0.8375, 0.5019, 0.0147], ["C", 0.0036, 0.8358, 0.0136], ["C", 0.0039, 0.3348, 0.0141], ["Si", 0.168, 0.6667, 0.0563], ["Si", 0.3338, 0.0007, 0.0563], ["Si", 0.1671, 0.1663, 0.056], ["Si", 0.3327, 0.4998, 0.0567], ["Si", 0.5009, 0.8342, 0.0563], ["Si", 0.4999, 0.333, 0.057], ["Si", 0.6672, 0.667, 0.0568], ["Si", 0.8331, 0.9999, 0.0563], ["Si", 0.667, 0.1665, 0.057], ["Si", 0.8341, 0.5004, 0.0571], ["Si", 0.0007, 0.8341, 0.0565], ["Si", 0.001, 0.3337, 0.0567], ["C", 0.1667, 0.5, 0.0708], ["C", 0.3333, 0.8333, 0.0708], ["C", 0.1667, 1.0, 0.0708], ["C", 0.3333, 0.3333, 0.0708], ["C", 0.5, 0.6667, 0.0708], ["C", 0.5, 0.1667, 0.0708], ["C", 0.6667, 0.5, 0.0708], ["C", 0.8333, 0.8333, 0.0708], ["C", 0.6667, 1.0, 0.0708], ["C", 0.8333, 0.3333, 0.0708], ["C", 0.0, 0.6667, 0.0708], ["C", 0.0, 0.1667, 0.0708], ["Si", 0.1667, 0.5, 0.1136], ["Si", 0.3333, 0.8333, 0.1136], ["Si", 0.1667, 1.0, 0.1136], ["Si", 0.3333, 0.3333, 0.1136], ["Si", 0.5, 0.6667, 0.1136], ["Si", 0.5, 0.1667, 0.1136], ["Si", 0.6667, 0.5, 0.1136], ["Si", 0.8333, 0.8333, 0.1136], ["Si", 0.6667, 1.0, 0.1136], ["Si", 0.8333, 0.3333, 0.1136], ["Si", 0.0, 0.6667, 0.1136], ["Si", 0.0, 0.1667, 0.1136], ["C", 0.1667, 0.6667, 0.1278], ["C", 0.3333, 0.0, 0.1278], ["C", 0.1667, 0.1667, 0.1278], ["C", 0.3333, 0.5, 0.1278], ["C", 0.5, 0.8333, 0.1278], ["C", 0.5, 0.3333, 0.1278], ["C", 0.6667, 0.6667, 0.1278], ["C", 0.8333, 0.0, 0.1278], ["C", 0.6667, 0.1667, 0.1278], ["C", 0.8333, 0.5, 0.1278], ["C", 0.0, 0.8333, 0.1278], ["C", 0.0, 0.3333, 0.1278], ["Si", 0.1667, 0.6667, 0.1703], ["Si", 0.3333, 0.0, 0.1703], ["Si", 0.1667, 0.1667, 0.1703], ["Si", 0.3333, 0.5, 0.1703], ["Si", 0.5, 0.8333, 0.1703], ["Si", 0.5, 0.3333, 0.1703], ["Si", 0.6667, 0.6667, 0.1703], ["Si", 0.8333, 0.0, 0.1703], ["Si", 0.6667, 0.1667, 0.1703], ["Si", 0.8333, 0.5, 0.1703], ["Si", 0.0, 0.8333, 0.1703], ["Si", 0.0, 0.3333, 0.1703], ["C", 1.0, 0.5, 0.1844], ["C", 0.1667, 0.8333, 0.1844], ["C", 0.0, 0.0, 0.1844], ["C", 0.1667, 0.3333, 0.1844], ["C", 0.3333, 0.6667, 0.1844], ["C", 0.3333, 0.1667, 0.1844], ["C", 0.5, 0.5, 0.1844], ["C", 0.6667, 0.8333, 0.1844], ["C", 0.5, 1.0, 0.1844], ["C", 0.6667, 0.3333, 0.1844], ["C", 0.8333, 0.6667, 0.1844], ["C", 0.8333, 0.1667, 0.1844], ["Si", 1.0, 0.5, 0.2271], ["Si", 0.1667, 0.8333, 0.2271], ["Si", 0.0, 0.0, 0.2271], ["Si", 0.1667, 0.3333, 0.2271], ["Si", 0.3333, 0.6667, 0.2271], ["Si", 0.3333, 0.1667, 0.2271], ["Si", 0.5, 0.5, 0.2271], ["Si", 0.6667, 0.8333, 0.2271], ["Si", 0.5, 1.0, 0.2271], ["Si", 0.6667, 0.3333, 0.2271], ["Si", 0.8333, 0.6667, 0.2271], ["Si", 0.8333, 0.1667, 0.2271], ["C", 0.1667, 0.6667, 0.2413], ["C", 0.3333, 0.0, 0.2413], ["C", 0.1667, 0.1667, 0.2413], ["C", 0.3333, 0.5, 0.2413], ["C", 0.5, 0.8333, 0.2413], ["C", 0.5, 0.3333, 0.2413], ["C", 0.6667, 0.6667, 0.2413], ["C", 0.8333, 0.0, 0.2413], ["C", 0.6667, 0.1667, 0.2413], ["C", 0.8333, 0.5, 0.2413], ["C", 0.0, 0.8333, 0.2413], ["C", 0.0, 0.3333, 0.2413], ["H", 0.1667, 0.6667, 0.2654], ["H", 0.3333, 0.0, 0.2654], ["H", 0.1667, 0.1667, 0.2654], ["H", 0.3333, 0.5, 0.2654], ["H", 0.5, 0.8333, 0.2654], ["H", 0.5, 0.3333, 0.2654], ["H", 0.6667, 0.6667, 0.2654], ["H", 0.8333, 0.0, 0.2654], ["H", 0.6667, 0.1667, 0.2654], ["H", 0.8333, 0.5, 0.2654], ["H", 0.0, 0.8333, 0.2654], ["H", 0.0, 0.3333, 0.2654], ["O", 0.0968, 0.0443, 0.8473], ["Al", 0.969, 0.8266, 0.6783], ["Zr", 0.9916, 0.3272, 0.6852], ["Al", 0.3959, 0.6692, 0.883], ["N", 0.0091, 0.8566, 0.758], ["O", 0.3092, 0.9542, 0.7764], ["O", 0.0098, 0.6257, 0.8734], ["O", 0.3012, 0.1709, 0.7943], ["O", 0.9638, 0.4864, 0.8258], ["O", 0.3583, 0.3499, 0.8502], ["Zr", 0.2226, 0.1964, 0.6887], ["Zr", 0.5416, 0.1717, 0.9322], ["Zr", 0.5437, 0.8323, 0.8142], ["O", 0.3604, 0.191, 0.9615], ["O", 0.4778, 0.6891, 0.7035], ["O", 0.9843, 0.9953, 0.9617], ["O", 0.583, 0.3934, 0.806], ["O", 0.9707, 0.1335, 0.7003], ["O", 0.6667, 0.8474, 0.6532], ["Al", 0.1268, 0.859, 0.7285], ["O", 0.681, 0.4562, 0.8635], ["O", 0.501, 0.3304, 0.911], ["O", 0.1598, 0.6508, 0.787], ["O", 0.7576, 0.9359, 0.8234], ["O", 0.8438, 0.6607, 0.9633], ["Al", 0.2046, 0.2015, 0.8661], ["O", 0.2526, 0.7982, 0.7262], ["O", 0.598, 0.269, 0.7553], ["O", 0.6908, 0.6716, 0.761], ["O", 0.3713, 0.6747, 0.9628], ["O", 0.8255, 0.1476, 0.6551], ["Al", 0.8335, 0.6706, 0.7364], ["O", 0.4987, 0.9877, 0.6558], ["O", 0.492, 0.4994, 0.9645], ["O", 0.1189, 0.977, 0.702], ["Zr", 0.1181, 0.9679, 0.7961], ["O", 0.9638, 0.3458, 0.8993], ["N", 0.3996, 0.5444, 0.9104], ["Al", 0.2577, 0.2876, 0.7729], ["O", 0.797, 0.2901, 0.7102], ["O", 0.9932, 0.4989, 0.963], ["O", 0.8709, 0.5366, 0.758], ["O", 0.3792, 0.3937, 0.7027], ["O", 0.1645, 0.2231, 0.9028], ["O", 0.1801, 0.1942, 0.7391], ["Zr", 0.4358, 0.9779, 0.8694], ["Al", 0.3277, 0.4778, 0.8267], ["Al", 0.8405, 0.5004, 0.9501], ["O", 0.6431, 0.969, 0.7001], ["O", 0.7955, 0.464, 0.9126], ["Al", 0.5124, 0.8278, 0.6743], ["O", 0.4672, 0.7881, 0.7684], ["O", 0.029, 0.782, 0.8216], ["O", 0.2099, 0.879, 0.8666], ["O", 0.6254, 0.1243, 0.8943], ["O", 0.8885, 0.3184, 0.7739], ["O", 0.8423, 0.1839, 0.9635], ["Al", 0.6661, 0.5067, 0.6723], ["O", 0.453, 0.1969, 0.7071], ["Zr", 0.4885, 0.1507, 0.7915], ["N", 0.1783, 0.3377, 0.6596], ["Zr", 0.2005, 0.8311, 0.9199], ["Zr", 0.6324, 0.8087, 0.7346], ["O", 0.963, 0.9698, 0.6545], ["Zr", 0.761, 0.0038, 0.8697], ["O", 0.3549, 0.0318, 0.9101], ["N", 0.8188, 0.8402, 0.709], ["O", 0.3198, 0.7652, 0.8988], ["O", 0.4774, 0.1585, 0.8414], ["O", 0.5027, 0.6085, 0.8125], ["O", 0.6798, 0.3433, 0.9644], ["Zr", 0.9697, 0.0214, 0.7403], ["Al", 0.8145, 0.9841, 0.679], ["O", 0.1239, 0.8123, 0.6555], ["Zr", 0.9852, 0.2308, 0.9311], ["Al", 0.9779, 0.5062, 0.786], ["Zr", 0.3406, 0.3536, 0.9313], ["O", 0.3671, 0.8521, 0.827], ["O", 0.6772, 0.5078, 0.7125], ["Al", 0.5714, 0.5306, 0.7855], ["O", 0.0023, 0.4958, 0.6561], ["N", 0.6594, 0.3385, 0.6574], ["Al", 0.3359, 0.5188, 0.684], ["O", 0.8433, 0.198, 0.8444], ["O", 0.6177, 0.0575, 0.7992], ["Zr", 0.8461, 0.8497, 0.9294], ["N", 0.3343, 0.6774, 0.658], ["O", 0.2111, 0.3809, 0.7985], ["N", 0.5485, 0.8508, 0.8651], ["O", 0.8276, 0.8516, 0.8772], ["Zr", 0.6011, 0.1699, 0.6862], ["O", 0.4387, 0.4129, 0.7597], ["O", 0.5138, 0.025, 0.9629], ["Zr", 0.8443, 0.1298, 0.799], ["Al", 0.655, 0.4972, 0.901], ["Zr", 0.1589, 0.6621, 0.6864], ["Al", 0.5107, 0.6546, 0.9434], ["Zr", 0.8678, 0.4089, 0.8694], ["O", 0.279, 0.5786, 0.8506], ["Al", 0.3024, 0.7888, 0.7648], ["O", 0.6676, 0.8137, 0.9614], ["O", 0.7773, 0.9978, 0.7579], ["O", 0.8473, 0.0361, 0.9132], ["Zr", 0.9949, 0.8324, 0.8644], ["O", 0.0141, 0.0878, 0.7876], ["O", 0.984, 0.7038, 0.7067], ["Al", 0.7823, 0.3499, 0.7463], ["O", 0.0142, 0.8329, 0.9113], ["O", 0.1782, 0.8332, 0.9633], ["N", 0.1537, 0.4941, 0.7062], ["O", 0.6749, 0.6537, 0.9184], ["Al", 0.5248, 0.3434, 0.8428], ["O", 0.3152, 0.1551, 0.6542], ["O", 0.1654, 0.326, 0.9617], ["Al", 0.5018, 0.3645, 0.7267], ["O", 0.5186, 0.518, 0.6548], ["O", 0.8231, 0.6654, 0.6554], ["Zr", 0.1576, 0.6877, 0.8369]]}, "definitions": "The barrier for holes is the channel's valence edge less the insulator's, and that for electrons is the insulator's conduction edge less the channel's. By our own rule, the glass's valence edge passes over one filled level for every 20 anions, which in oxides usually puts it 0.2 to 0.7 eV under the highest, and with nitrogen can put it further. Its conduction edge passes over up to as many empty levels that are spread over fewer than ten atoms.", "run_times": ["r²SCAN and HSE06 on the channel's crystal (8 atoms): 8 s on 16 vCPUs (Intel Xeon).", "melt, quench and vibrations of the glass with PET-MAD, 6 runs (112 atoms): 887 to 1,583 s each on 4 vCPUs (AMD EPYC, Intel Xeon).", "r²SCAN relaxation of the glass in the DFT code, 6 runs (112 atoms): 114 to 957 s each on 16 vCPUs (AMD EPYC).", "levels of the glass in the DFT code, once with HSE06 and twice with dielectric-dependent PBE0, 6 runs (112 atoms): 192 to 459 s each on 16 vCPUs (AMD EPYC, Intel Xeon).", "melt and quench of the insulator on the channel with PET-MAD, 10 runs (286 atoms): 1,195 to 3,772 s each on 16 vCPUs (AMD EPYC).", "r²SCAN relaxation of the stack in the DFT code, 10 runs (382 atoms): 178 to 679 s each on 16 vCPUs (AMD EPYC, Intel Xeon)."]}